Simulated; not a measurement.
{"formula": "Ba8Ga10O5(BO3)12", "space_group": "P-1", "property": "refractive index and optical absorption", "method": {"name": "r²SCAN by independent particles, moved to HSE06's gap, without excitons, local fields, phonons or spin–orbit coupling", "program": "dft", "known_error": "In our tests on 54 crystals with direct gaps over 1.2 eV, it missed the refractive index measured below the gap by 3% on average, while Abbe numbers were about a quarter too high, and absorption near the edge was often only half the measured."}, "notes": ["The remaining notes are on the crystal's structure and ground state.", "The gap in r²SCAN is typically 20 to 30% too narrow, by our tests."], "structure": {"cell": {"a": 9.346, "b": 9.89, "c": 11.21, "alpha": 76.39, "beta": 73.41, "gamma": 77.91}, "sites": [["Ba", "2i", 0.2746, 0.4569, 0.8537], ["Ba", "2i", 0.2942, 0.0748, 0.4475], ["Ba", "2i", 0.2963, 0.557, 0.4406], ["Ba", "2i", 0.301, 0.9243, 0.8475], ["Ga", "2i", 0.0494, 0.1652, 0.0102], ["Ga", "2i", 0.0791, 0.2884, 0.7049], ["Ga", "2i", 0.0828, 0.7845, 0.6982], ["Ga", "2i", 0.373, 0.8658, 0.2046], ["Ga", "2i", 0.3955, 0.3678, 0.1858], ["B", "2i", 0.0627, 0.9284, 0.3346], ["B", "2i", 0.0673, 0.4298, 0.3396], ["B", "2i", 0.3198, 0.1519, 0.0939], ["B", "2i", 0.3835, 0.6593, 0.0615], ["B", "2i", 0.4004, 0.2142, 0.6541], ["B", "2i", 0.4023, 0.7167, 0.6439], ["O", "1a", 0, 0, 0], ["O", "2i", 0.0458, 0.5656, 0.3617], ["O", "2i", 0.0517, 0.0643, 0.3509], ["O", "2i", 0.0609, 0.6211, 0.6593], ["O", "2i", 0.0631, 0.1179, 0.672], ["O", "2i", 0.0681, 0.2977, 0.8661], ["O", "2i", 0.0856, 0.7533, 0.8641], ["O", "2i", 0.199, 0.8418, 0.3327], ["O", "2i", 0.2075, 0.3523, 0.3274], ["O", "2i", 0.2472, 0.1057, 0.0247], ["O", "2i", 0.2791, 0.312, 0.6223], ["O", "2i", 0.2799, 0.8196, 0.6206], ["O", "2i", 0.3169, 0.2931, 0.0843], ["O", "2i", 0.3685, 0.8001, 0.0683], ["O", "2i", 0.3824, 0.5609, 0.1714], ["O", "2i", 0.3978, 0.0529, 0.173], ["O", "2i", 0.3993, 0.6303, 0.9448], ["O", "2i", 0.4186, 0.5854, 0.6234], ["O", "2i", 0.4367, 0.0868, 0.6222], ["O", "2i", 0.4774, 0.2544, 0.7272], ["O", "2i", 0.4995, 0.2446, 0.3017]], "relaxed_in": "r²SCAN", "starting_structure": "a guess, made by putting other elements into another crystal's structure, and relaxing or resizing it with learned potentials"}, "values": {"refractive_index_at_long_wavelengths": 1.69, "electronic_permittivity": 2.85, "refractive_index_at_589_nm": 1.7, "refractive_index_at_589_nm_by_polarisation": {"at 48° from c": 1.68, "at 31° from a": 1.71, "at 11° from b": 1.73}, "birefringence_at_long_wavelengths": 0.05, "birefringence_at_589_nm": 0.053, "abbe_number": 60, "onset_of_direct_absorption_at_1_per_μm_eV": 6.15, "onset_above_band_gap_eV": 0.62, "onset_of_direct_absorption_at_10_per_μm_eV": 7.0, "direct_absorption_at_589_nm_per_μm": 0, "efficiency_of_an_ideal_solar_cell_0.5_μm_thick_by_direct_absorption_percent": 0.0}, "ground_state": {"method": "r²SCAN", "program": "dft", "energy_above_hull_meV_per_atom": 0, "magnetic_order": "none"}, "notes_on_the_results": {"notes": ["Every transition is moved up by 1.18 eV, which makes the least direct gap 5.57 eV, as in HSE06. The band gap in HSE06 is 5.53 eV, and without phonons nothing is absorbed between the two.", "The transition across r²SCAN's least direct gap, at Γ, is weak: its Kane energy 2|p|²/m is 0.01 eV, as a mean over polarisations. That is summed over the 2 transitions within about 0.03 eV of the lowest. The first transition at that point whose mean Kane energy is 1 eV or more lies 2.42 eV higher.", "Direct absorption that is under 1 per μm, but can still matter in a thick piece, begins at the least direct gap of 5.57 eV.", "Some polarisation reaches 1 per μm at 6.01 eV, and at 6.31 eV all of them do, a spread of 0.31 eV. The first polarisation lies at 22° from b and the last at 26° from a, 75° apart.", "Up to 13 eV, the mean ε₂, smoothed by 0.1 eV, has a peak of 3.3 at 10.4 eV.", "The onsets share the error of HSE06's gap. In our tests on crystals other than halides to which it gave 4 to 6 eV, HSE06 missed 14 measured band gaps by 0.4 eV on average, nearly always too narrow, and 28 edges of absorption by as much, either way."]}, "run_times": {"this_property": ["HSE06 single point with band energies (71 atoms, 6 k-points, bands at 6 k-points): 80 s on 32 vCPUs (Intel Xeon).", "r²SCAN single point with independent-particle optics (71 atoms, 3×3×3 k-mesh, 492 bands, k·p interpolation between the k-points): 3.8 min on 16 vCPUs (Intel Xeon).", "r²SCAN single point with independent-particle optics (71 atoms, 3×3×3 k-mesh, 1 k-point for the optics, 159 empty bands): 1.8 min on 16 vCPUs (Intel Xeon).", "Together these used 2.2 vCPU-hours."]}}